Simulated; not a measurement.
{"material": "amorphous Zn₄₆Ga₃₂Sn₂₂ oxide", "nominal_atomic_percent": {"Ga": 13.45, "O": 57.98, "Sn": 9.24, "Zn": 19.33}, "how_its_cells_were_made": "The learned potential PET-MAD-S 1.6 cooled 6 melts of about 101 atoms (starting temperature 3400 to 3500 K) at 74 to 78 K/ps, with its pressure corrected to DFT's, to 45% of their starting temperature, and then to 300 K in a few ps. VASP, in r²SCAN+rVV10 without spin, then relaxed each glass's atoms and volume at 0 K. Springs kept the hot anions from pairing. So fast a quench leaves more disorder than a real glass has, and the composition may really crystallise or unmix.", "cells": 6, "density": {"method": "The volume that VASP's r²SCAN+rVV10 gave after the learned potential's quench.", "known_error": "It was 4% from the measured density (root mean square) in 45 oxide glasses and dense films.", "g_per_cm3": 5.8}, "thermal_conductivity": {"method": "Calculated by the harmonic theory of Allen and Feldman, in r²SCAN+rVV10 without spin, by our plane-wave PAW DFT code. That relaxed each cell's atoms again at its volume, to 0.003 eV/Å, and found its force constants by perturbation theory, at 500 eV and Γ. They were interpolated to 4×4×4 wavevectors, with the long-ranged forces of the Born charges. A mode's diffusivity sums its couplings to the others by the heat flux, and we gave that sum's delta function a Gaussian's standard deviation of 0.96 to 1 meV, which is four spacings of the lower half of the modes. The modes have Bose–Einstein statistics, and the structure is frozen at every temperature. Anharmonicity, the long free paths of sound waves, any electrons' heat and a film's interfaces are left out.", "known_error": "It usually reads low, and it failed its check on films. For about 55 bulk oxide glasses at room temperature, it gave a median 0.8 of the measured value, and 0.65 to 1.1 for eight in ten. About a quarter of those were measured as diffusivities, which we multiplied by our own heat capacities. For 19 oxide and nitride films the median was 0.8 too, but that range was 0.5 to 1.6, and it predicted the changes between one laboratory's films no better than assuming none. In–Zn and In–Ga–Zn oxides read 0.45 to 0.75, and no oxide of Hf or Zr could be checked. Other temperatures are nearly unchecked, and the cold values can be much lower still, as Si₃N₄'s was at 100 K.", "numerical_tests": "In tests on three to fourteen oxide cells each, other k-points, a higher cutoff or HSE06 moved the value at 300 K by under 2%. Twice the atoms moved Al₂O₃'s by 2%, and SiO₂'s by −1 ± 8%. VASP's force constants, with our own sum, agreed within 3% in two cells.", "at_300_k_w_per_m_k": 0.824, "its_standard_error_over_the_cells": 0.02, "by_cell_at_300_k_w_per_m_k": {"1": 0.8, "2": 0.901, "3": 0.807, "4": 0.808, "5": 0.769, "6": 0.859}, "thermal_diffusivity_at_300_k_mm2_per_s": 0.312, "by_temperature_w_per_m_k": {"100 K": 0.464, "150 K": 0.61, "200 K": 0.708, "250 K": 0.776, "300 K": 0.824, "400 K": 0.882, "500 K": 0.914, "600 K": 0.932}}, "minimum_thermal_conductivity": {"method": "Cahill and Pohl's formula, for comparison, with the speeds of sound from Voigt's averages of VASP's r²SCAN+rVV10 elastic constants. For those a learned potential proposed how the ions follow a strain.", "known_error": "For about 75 oxides and nitrides, the value at 300 K was a median 1.0 times the measured one, and 0.7 to 1.6 for eight in ten. Such cells' Young's moduli average about a fifth under the measured ones, so the speeds are probably a tenth low.", "longitudinal_and_transverse_speeds_km_per_s": [5.19, 2.64], "at_300_k_w_per_m_k": 0.98, "at_high_temperature_w_per_m_k": 1.1}, "thermodynamics": {"method": "Our harmonic sums over the same r²SCAN+rVV10 modes of our DFT code, at constant volume.", "known_error": "They weren't checked against measurements. They leave out anharmonicity, expansion, the glass transition and the configurational entropy.", "heat_capacity_j_per_g_k": {"100 K": 0.202, "150 K": 0.294, "200 K": 0.365, "250 K": 0.417, "300 K": 0.456, "400 K": 0.504, "500 K": 0.532, "600 K": 0.548}, "vibrational_entropy_at_300_k_j_per_k_and_mole_of_atoms": 21.1, "zero_point_energy_mev_per_atom": 64.9}, "vibrations": {"method": "Our sums over the same harmonic r²SCAN+rVV10 modes and Allen–Feldman diffusivities of our DFT code, with the cells pooled. A participation ratio is 1 where all atoms share a mode's energy equally.", "known_error": "They weren't checked against measurements. In four cells of various glasses, VASP's wavenumbers agreed within about 5 cm⁻¹ (root mean square). So small a cell describes the lowest band poorly, and overstates a localised mode's participation ratio.", "columns": ["per cent of the modes", "their mean diffusivity in mm²/s", "per cent of the conductivity at 300 K", "their mean participation ratio at Γ", "per cent of the infrared intensity at Γ, by the Born charges of every cell"], "by_wavenumber_per_cm": {"0 to 50": [1.5, 0.919, 5.9, 0.19, 0.2], "50 to 100": [8.6, 0.465, 16.4, 0.29, 1.3], "100 to 150": [11.9, 0.4, 19.2, 0.33, 2.3], "150 to 200": [10.1, 0.371, 14.7, 0.39, 3.5], "200 to 250": [8.9, 0.327, 11.0, 0.4, 5.7], "250 to 300": [8.0, 0.26, 7.5, 0.4, 7.2], "300 to 350": [6.3, 0.196, 4.2, 0.34, 7.7], "350 to 400": [5.8, 0.198, 3.7, 0.26, 12.0], "400 to 450": [5.1, 0.208, 3.2, 0.23, 11.2], "450 to 500": [5.9, 0.213, 3.4, 0.23, 13.0], "500 to 550": [6.0, 0.218, 3.3, 0.25, 12.1], "550 to 600": [5.6, 0.217, 2.8, 0.22, 7.8], "600 to 650": [5.1, 0.201, 2.1, 0.2, 6.3], "650 to 700": [5.2, 0.168, 1.6, 0.17, 4.5], "700 to 750": [3.6, 0.114, 0.7, 0.12, 3.3], "750 to 800": [2.1, 0.061, 0.2, 0.06, 1.8], "800 to 850": [0.2, 0.018, 0.0, 0.02, 0.2]}}, "dielectric_response": {"method": "Perturbation theory in r²SCAN+rVV10 by our DFT code, on a shifted 2×2×2 mesh, with the ions' part from the harmonic modes at Γ. One soft mode can dominate that part in a cell, so these are medians over every cell.", "known_error": "These weren't themselves checked against measurements. In 356 oxide cells both constants were a median 2% above those of a method in VASP, whose static constant erred by about 25% against measured oxides. That one was 1.6 to 1.8 times too high for five of nine films with much La or Zr, and only 0.4 to 0.6 of the four highest measured constants, those of Nb₂O₅, SrTa₂O₆, LaLuO₃ and a bismuth borate.", "electronic_dielectric_constant": 4.0, "static_dielectric_constant": 13.3, "mean_born_charges_e": {"Ga": 2.95, "O": -2.03, "Sn": 3.93, "Zn": 2.15}}, "run_times": ["r²SCAN+rVV10 relaxation, perturbation theory with a field and Allen–Feldman sums in our DFT code, 6 runs (98 to 102 atoms): 610 to 658 s each on 16 vCPUs (AMD EPYC)."]}